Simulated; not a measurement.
{"formula": "Sr3N2", "space_group": "R-3", "property": "orbital make-up of the electronic states", "method": {"name": "r²SCAN, with Löwdin's projections of the states", "program": "our DFT code", "known_error": "In our tests on 61 crystals, our DFT code and VASP agreed within 0.05 eV on a centre and 1 point on a share nine times in ten, but another choice of orbitals often changes a share by 10 to 60% of itself, and typically moves a centre by 0.1 eV, or by 0.3 for an early metal's d and 0.7 for a metal's p."}, "notes": ["Our DFT code projects the states on free atoms' orbitals, made orthogonal by Löwdin's method, and our own script averages over energy, so counts and shares are approximate.", "A shell's centre is the mean energy of the middle 80% of its filled states, over all its element's atoms, and its marks are the means around their 10% and 90% points. Its count includes its share of the bonds, so a formally empty shell has one too.", "What a shell has below the lowest energy that is counted, as in the 2s bands of N, O and F, is left out, so its count can be short.", "Energies are from the Fermi level, and states are counted down to −12 eV. A shell may have gaps between its marks, so its centre is a mean and needn't be a level. Weight in a distant band can pull a mark far out, and the centre too.", "Densities of states are of both spins, and are converged to about 5%, except beside narrow peaks and in dips. Those at the Fermi level are averaged over about 0.1 eV, so beside a steep edge they take in its tail.", "The rest of the states lies in shells that aren't named, such as most elements' outer s, or in no orbital, as between the atoms. Most metals' empty p shells aren't projected on, so their neighbours' counts and shares take in part of that weight.", "The empty d shell of Sr is projected on for the shares, and not for the counts.", "The d shell of Sr is wide enough to take in part of the neighbours' states, so its weight at the Fermi level can be too high."], "caution": "Some of these results are doubtful; see the notes after them.", "values": {"filled_shells": {"N 2p": {"electrons_per_atom": 4.8, "centre_eV": -0.75, "lower_mark_eV": -1.5, "upper_mark_eV": -0.2}}, "states_at_the_fermi_level_per_eV_per_atom": 0.029, "mean_states_per_eV_per_atom_in_ranges_from_the_fermi_level": {"−1.5 to 0 eV": 1.38, "−0.3 to 0 eV": 1.13, "0 to 0.3 eV": 0.011, "0 to 1.5 eV": 0.13}, "shares_at_the_fermi_level_percent": {"N 2p": 81, "Sr 4d": 13, "the rest": 6}, "states_at_the_fermi_level_per_eV_per_atom_of_its_element": {"Sr 4d": 0.006, "N 2p": 0.059}}, "structure": {"cell": {"a": 6.622, "c": 18.857}, "sites": [["Sr", "18f", 0.0124, 0.3084, 0.0954], ["N", "3a", 0, 0, 0], ["N", "3b", 0, 0, 0.5], ["N", "6c", 0, 0, 0.1885]], "relaxed_in": "r²SCAN", "starting_structure": "a calculated one from the Alexandria database"}, "ground_state": {"method": "r²SCAN", "program": "our DFT code", "energy_above_hull_meV_per_atom": 49, "magnetic_order": "none"}, "notes_on_the_results": {"notes": ["Averaged over about 0.1 eV, the curve that gives the ranges' means has 0.328 at its own Fermi level, so the figures at the Fermi level depend much on how the states are smeared and sampled.", "Within 1.5 eV of the Fermi level the density of states, per eV and atom and averaged over about 0.1 eV, is highest (2.79) at −0.55 eV. It stays above half of that from −0.83 to −0.38 eV. Within 1.5 eV of the Fermi level it is lowest (0.013) at +0.20 eV.", "The remaining notes are on the crystal's structure and ground state.", "Another structure of this formula, one from the Materials Project in space group Ia-3, lies 29 meV per atom below the crystal.", "The ground state's bands, in r²SCAN, touch or overlap only slightly, and that functional can close a real gap."]}, "run_times": {"this_property": ["Our DFT code, r²SCAN single point with density of states, 2 runs (10 atoms, 7×7×7 k-mesh, 12×12×12 k-mesh for the density of states): 26 to 28 s each on 16 vCPUs (AMD EPYC).", "Of these, the runs added for the analysis of the shells (methods run: r²SCAN) used 6.9 vCPU-minutes.", "Of these, the runs added for the analysis of the Fermi level (methods run: r²SCAN) used 7.5 vCPU-minutes.", "A calculation may also rest on runs that weren't added for it."]}}